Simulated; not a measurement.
{"formula": "CeCuIn", "space_group": "P-62m", "property": "magnetic ground state among collinear orders", "method": {"name": "r²SCAN", "program": "dft", "known_error": "On compounds of Ce, Yb and the actinides in our tests, it told rightly whether a magnet has a net moment or is an antiferromagnet in 29 of 41, and gave moments to 30 of 43 that have no magnetic order."}, "notes": ["The moments are spins alone, and a site's is that within a sphere whose radius is about 0.4 of its atom's shortest bond.", "A label such as Cu2 counts that element's sites, in the structure's order.", "r²SCAN leaves the 4f electron of trivalent Ce at the Fermi level, which can make an insulator a metal. A partly filled 4f shell has several states in r²SCAN, and a calculation can end in one that is up to 0.1 eV per atom above the lowest.", "r²SCAN can give a metal moments that are too large, or that the real one lacks, and can choose the wrong order.", "The moment on Ce is the spin alone, without the orbital moment, which opposes the spin and is usually larger."], "caution": "Some of these results are doubtful; see the notes after them.", "structure": {"cell": {"a": 7.394, "c": 4.305}, "sites": [["Ce", "3f", 0.418, 0, 0], ["Cu", "1a", 0, 0, 0], ["Cu", "2d", "1/3", "2/3", 0.5], ["In", "3g", 0.7561, 0, 0.5]], "relaxed_in": "r²SCAN", "starting_structure": "a calculated one from the Materials Project"}, "values": {"magnetic_order": "antiferromagnetic", "kind_of_order_is_decided_in_this_method": true, "net_moment_μB_per_formula_unit": 0.0, "site_moments_μB": {"Ce": [1.07, -1.07, 1.02, -1.02], "Cu2": [0.06, -0.06, 0.02, -0.02]}, "list_of_orders": [{"order": "the ground state's order (spins opposed in 1/3 of the Ce–Ce pairs at 3.86 Å, none at 4.29 Å and 2/3 at 5.36 Å)", "energy_meV_per_magnetic_atom": -0.9}, {"order": "spins opposed in none of the Ce–Ce pairs at 3.86 Å, all at 4.29 Å and none at 5.36 Å", "energy_meV_per_magnetic_atom": -0.4}, {"order": "parallel spins", "energy_meV_per_magnetic_atom": 0}, {"order": "spins opposed in 2/3 of the Ce–Ce pairs at 3.86 Å, none at 4.29 Å and none at 5.36 Å", "energy_meV_per_magnetic_atom": 2.2}]}, "ground_state": {"method": "r²SCAN", "program": "dft", "energy_above_hull_meV_per_atom": 0}, "notes_on_the_results": {"notes": ["By their coarse meshes of k-points, the list's energies can be several meV off.", "Learned potentials relaxed some other structures of this formula and put them higher, and DFT didn't calculate them, so one may still be lower.", "Spins are opposed in 1/3 of the Ce–Ce pairs at 3.84 Å and in none at 4.31 Å. The spins form (100) layers 1.1 to 2.7 Å apart, three up and three down.", "This is the lowest state found from nine collinear starts. The list's distances and energies, per Ce, are from rougher runs with fewer k-points, on the structure relaxed from parallel spins. With the two compared states relaxed and with the full k-points, this state lies 5.7 meV per Ce below parallel spins. The list leaves out further states, from +5.1 up.", "In its magnetic order, a distortion shifts atoms by up to 0.03 Å, which is averaged out in the structure that is given."]}}